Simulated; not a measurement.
{"formula": "Sc4BiPTe2", "space_group": "P2/m", "property": "relaxed structure and formation energy", "method": {"name": "r²SCAN", "program": "our DFT code", "known_error": "On compounds other than oxides and halides in our tests, it missed measured formation enthalpies by 0.06 eV per atom and volumes by 1.6% on average. Its competing phases and elements may have used any of our builds. Put on one zero, their energies agreed within 0.13 meV per atom in nine of ten, but about one magnetic run in fifty ended in another state."}, "notes": ["A learned potential took the relaxation's first steps, and DFT finished it. No distortion of lower symmetry was looked for, except any that an order of spins or orbitals brings, so the crystal may be unstable against one.", "The values with spin–orbit coupling rest on a further run, with no atom moved. All the others leave it out. In our tests on six compounds, our DFT code and VASP differed by 0.01 eV per atom on average in the coupling's effect on the formation energy.", "The hull is built from a list of measured and predicted phases of these elements, in the same method. Most of those were relaxed by a learned potential and then loosely by DFT, which in a few left the potential's cell as it was.", "In our tests the cohesive energies of 22 transition metals missed by 0.4 eV per atom on average, and a compound carries its elements' errors in proportion.", "Without spin–orbit coupling, which lowers free atoms of Tl, Pb, Bi and Po, the cohesive energy is too high.", "The states at the Fermi level are averaged over about 0.1 eV.", "A label such as Sc1 counts that element's sites, in the structure's order.", "Our list of phases has no other structure of this formula, so none was compared."], "structure": {"cell": {"a": 7.111, "b": 4.046, "c": 7.125, "beta": 109.13}, "sites": [["Sc", "2m", 0.2145, 0, 0.7153], ["Sc", "2n", 0.2266, 0.5, 0.2709], ["Bi", "1a", 0, 0, 0], ["P", "1f", 0, 0.5, 0.5], ["Te", "1e", 0.5, 0.5, 0], ["Te", "1g", 0.5, 0, 0.5]], "relaxed_in": "r²SCAN", "before_relaxation": {"source": "a calculated one from the Alexandria database", "space_group": "P2/m", "cell": {"a": 7.115, "b": 4.044, "c": 7.152, "beta": 109.04}, "sites": [["Sc", "2m", 0.2142, 0, 0.7139], ["Sc", "2n", 0.2273, 0.5, 0.2731], ["Bi", "1a", 0, 0, 0], ["P", "1f", 0, 0.5, 0.5], ["Te", "1e", 0.5, 0.5, 0], ["Te", "1g", 0.5, 0, 0.5]]}}, "values": {"formation_energy_eV_per_atom": -1.293, "energy_above_hull_meV_per_atom": 71, "cohesive_energy_eV_per_atom": 4.58, "band_gap_eV": 0.0, "states_at_fermi_level_per_eV_per_atom": 0.52, "unenhanced_sommerfeld_coefficient_mJ_per_K2_per_mol_of_atoms": 1.23, "density_g_per_cm3": 5.79, "volume_Å3_per_atom": 24.21, "magnetic_order": "none", "formation_energy_with_spin_orbit_eV_per_atom": -1.283, "band_gap_with_spin_orbit_eV": 0.0, "states_at_fermi_level_with_spin_orbit_per_eV_per_atom": 0.53, "dimensions_of_bonding": 3, "is_polar": false, "nearest_neighbours_Å": {"Sc–P": 2.64, "Sc–Bi": 2.89, "Sc–Te": 2.91}, "neighbours": {"Sc1": "2 P at 2.69 Å, 1 Bi at 2.91 Å, 3 Te (1 at 2.92 and 2 at 3.10 Å) and 1 Sc at 3.55 Å", "Sc2": "1 P at 2.64 Å, 2 Bi at 2.89 Å and 3 Te (2 at 2.91 and 1 at 3.16 Å) [ScPTe₃, with angles of 85, 88, 95 and 180°]", "Bi": "6 Sc (4 at 2.89 and 2 at 2.91 Å) [octahedron, angles 81 to 99°]", "P": "6 Sc (2 at 2.64 and 4 at 2.69 Å)", "Te1": "6 Sc (4 at 3.10 and 2 at 3.16 Å)", "Te2": "6 Sc (4 at 2.91 and 2 at 2.92 Å)"}, "lowest_mixture_of_other_formulas": [{"formula": "Sc2BiTe", "space_group": "Pbcm", "share_of_atoms": 0.5, "formation_energy_eV_per_atom": -1.113, "structure_is_from": "OQMD"}, {"formula": "Sc2PTe", "space_group": "P6_3/mmc", "share_of_atoms": 0.5, "formation_energy_eV_per_atom": -1.615, "structure_is_by_analogy": true}], "energy_above_that_mixture_meV_per_atom": 71}, "notes_on_the_results": {"notes": ["Through its 2 P and 3 Te, Sc1 shares edges with 8 Sc, and corners with 9 Sc (Sc–P/Te–Sc 90 to 180°). Through its 1 P and 3 Te, Sc2 shares edges with 5 Sc, and corners with 10 Sc (Sc–P/Te–Sc 88 to 180°). That count leaves out Bi.", "The formation energy is relative to hcp Sc (ferromagnetic in r²SCAN, unlike the real metal; the moments lower that metal by about 40 meV per Sc atom), rhombohedral Bi, black P (measured enthalpies usually start from red P or else from white P, which lies higher) and trigonal Te.", "No lower state came from starting with parallel or opposed spins."]}, "run_times": {"relaxation_and_ground_state": ["The learned potential PET-MAD, first guess at the structure, which DFT may not use (8 atoms): 24 s on 4 vCPUs (AMD EPYC).", "Our DFT code, r²SCAN single point, 9 runs (8 atoms): from 6 s (168 k-points, light settings) to 28 s (168 k-points, spin-polarised, light settings) on 4 vCPUs (AMD EPYC), summing to 2.6 min.", "Our DFT code, r²SCAN single point, 3 runs: from 8 s (16 atoms, 100 k-points, spin-polarised, light settings) to 9 s (8 atoms, 432 k-points) on 16 vCPUs (AMD EPYC), summing to 25 s.", "Our DFT code, r²SCAN relaxation (8 atoms, 224 k-points, 4 steps): 11 s on 16 vCPUs (AMD EPYC).", "Our DFT code, r²SCAN single point with band energies (8 atoms, 240 k-points, bands at 324 k-points): 14 s on 16 vCPUs (AMD EPYC).", "Our DFT code, r²SCAN single point with density of states (8 atoms, 96 k-points, 768-point k-mesh for the density of states): 12 s on 16 vCPUs (AMD EPYC).", "Our DFT code, r²SCAN+SOC single point with density of states (8 atoms, 96 k-points, 768-point k-mesh for the density of states): 28 s on 16 vCPUs (AMD EPYC).", "Together these used 36 vCPU-minutes."]}}